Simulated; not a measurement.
{"formula": "Fr2RbMoF6", "space_group": "Fm-3m", "property": "relaxed structure and formation energy", "method": {"name": "r²SCAN+U (U = 2.7 eV on Mo)", "program": "dft", "known_error": "On oxides and halides with a U in our tests, it missed measured formation enthalpies by 0.03 eV per atom and volumes by 1% on average."}, "notes": ["A learned potential took the relaxation's first steps, and DFT finished it. No distortion of lower symmetry was looked for, except any that an order of spins or orbitals brings, so the crystal may be unstable against one.", "The values with spin–orbit coupling rest on a further run, with no atom moved and the spins started along c. All the others leave it out.", "The hull is built from a list of measured and predicted phases of these elements, in the same method. Most of those were relaxed by a learned potential and then loosely by DFT, which in a few left the potential's cell as it was.", "The energies of the metals with a U, and of O₂, F₂ and Cl₂, each have a shift that is fitted to measured formation enthalpies.", "In our tests on fluorides of Cr and Co, the method favoured the metal's higher valence by about 0.2 eV per metal atom, which bears on the energy above the hull.", "The formation energy is relative to bcc Fr (a calculated form, as the solid has never been made), bcc Rb, Mo's fitted energy and F₂'s fitted energy.", "Our list of phases has no other structure of this formula, so none was compared.", "Nearly all the compounds of Fr from which the hull is built are copies of like elements' compounds, so a missing competing phase is likelier than usual.", "Francium has no stable isotope, so this crystal is radioactive.", "The gap in r²SCAN+U may be too narrow, but a U on Mo or W can also open a gap in a crystal that is really a metal.", "r²SCAN+U can choose the wrong magnetic order, or give one to a crystal that really has none."], "caution": "Some of these results are doubtful; see the notes after them.", "structure": {"cell": {"a": 9.487}, "sites": [["Fr", "8c", 0.25, 0.25, 0.25], ["Rb", "4a", 0, 0, 0], ["Mo", "4b", 0.5, 0.5, 0.5], ["F", "24e", 0.2821, 0, 0]], "relaxed_in": "r²SCAN+U (U = 2.7 eV on Mo)", "before_relaxation": {"source": "a guess, made by putting other elements into another crystal's structure, with its cell estimated from like compounds, by learned potentials and a fit to DFT's volumes", "space_group": "Fm-3m", "cell": {"a": 9.51}, "sites": [["Fr", "8c", 0.25, 0.25, 0.25], ["Rb", "4a", 0, 0, 0], ["Mo", "4b", 0.5, 0.5, 0.5], ["F", "24e", 0.2817, 0, 0]]}}, "values": {"formation_energy_eV_per_atom": -2.982, "energy_above_hull_meV_per_atom": 0, "band_gap_eV": 3.81, "gap_is_direct": false, "least_direct_gap_eV": 3.87, "density_g_per_cm3": 5.77, "volume_Å3_per_atom": 21.34, "magnetic_order": "ferromagnetic", "kind_of_order_is_decided_in_this_method": false, "net_moment_μB_per_formula_unit": 3.0, "formation_energy_with_spin_orbit_eV_per_atom": -2.981, "band_gap_with_spin_orbit_eV": 3.78, "dimensions_of_bonding": 3, "is_polar": false, "nearest_neighbours_Å": {"Mo–F": 2.07, "Rb–F": 2.68, "Fr–F": 3.37}, "neighbours": {"Fr": "12 F at 3.37 Å [FrF₁₂ cuboctahedron]", "Rb": "6 F at 2.68 Å [RbF₆ octahedron]", "Mo": "6 F at 2.07 Å [MoF₆ octahedron]", "F": "1 Mo at 2.07 Å, 1 Rb at 2.68 Å and 4 Fr at 3.37 Å"}, "lowest_mixture_of_other_formulas": [{"formula": "Fr3MoF6", "space_group": "Fm-3m", "share_of_atoms": 0.667, "formation_energy_eV_per_atom": -2.918, "structure_is_by_analogy": true}, {"formula": "Rb3MoF6", "space_group": "P2_1/c", "share_of_atoms": 0.333, "formation_energy_eV_per_atom": -2.983, "structure_is_from": "Alexandria"}], "energy_above_that_mixture_meV_per_atom": -42}, "notes_on_the_results": {"notes": ["Another state ties with parallel spins, which are shown by convention.", "The lowest orders that were compared lie within 1 meV per magnetic atom of each other, so in this method the crystal would order only below about 10 K, if at all, unless other pairs of spins couple more strongly.", "The relaxed crystal is itself among the listed phases, one built by analogy with a form of Cs₂RbMoF₆.", "The magnetic order is undecided, since the lowest states are too close to rank with confidence.", "The gap depends on the order: in r²SCAN+U and on the same k-points, another state, with opposed spins and no net moment, has a gap that is 0.07 eV wider.", "Occupations of the d shells' natural orbitals, out of 1 for each spin, with U = 2.7 eV on Mo: Mo, majority 0.99 × 3, 0.23 × 2 and minority 0.20 × 2, 0.10 × 3.", "The band gap is indirect, from W to Γ. Both edges of the gap belong to the majority spin. The least direct gap within one spin lies at Γ."]}, "run_times": {"relaxation_and_ground_state": ["The learned potential PET-MAD, first guess at the structure, which DFT may not use (10 atoms): 10 s on 4 vCPUs (AMD EPYC).", "r²SCAN+U single point, 6 runs: from 11 s (10 atoms, 4×4×4 k-mesh, light settings) to 49 s (10 atoms, 6×6×6 k-mesh, spin-polarised) on 4 vCPUs (Intel Xeon), summing to 3.2 min.", "r²SCAN+U single point (20 atoms, 108 k-points, spin-polarised): 16 s on 16 vCPUs (AMD EPYC).", "r²SCAN+U relaxation (10 atoms, 4×4×4 k-mesh, spin-polarised, 5 steps): 33 s on 4 vCPUs (AMD EPYC).", "r²SCAN+U single point with band energies, 3 runs (10 atoms, spin-polarised): from 16 s (3×3×3 k-mesh, bands at 11 k-points) to 35 s (6×6×6 k-mesh, bands at 22 k-points) on 4 vCPUs, summing to 71 s.", "r²SCAN+U+SOC single point with band energies (10 atoms, 3×3×3 k-mesh, bands at 11 k-points): 59 s on 4 vCPUs (AMD EPYC).", "Together these used 29 vCPU-minutes."]}}